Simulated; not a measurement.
{"material": "amorphous Hf₅₀Al₃₀Ta₂₀ oxide", "family": "amorphous high-κ oxides", "design": {"base": "Hf", "second": "Al", "second_percent": 30, "third": "Ta", "third_percent": 20, "fourth": null, "fourth_percent": 0, "nitrogen": 0}, "nominal_atomic_percent": {"Al": 10.17, "Hf": 16.95, "O": 66.1, "Ta": 6.78}, "method": "One cell of this glass, which learned potentials quenched from the melt and DFT then relaxed. One cell's values scatter about the glass's. Springs kept the hot anions from pairing. So fast a quench leaves more disorder than a real glass has, and the composition may really crystallise or unmix. VASP then calculated the cells in r²SCAN+rVV10 at one k-point, without spin. A cell counts as relaxed if no force is over 0.15 eV/Å. A learned potential proposes how the ions follow a strain or a field, and directions in which it slides are pinned. That can leave one cell's modulus a fifth too high. The moduli are Voigt's averages, an upper bound. Neighbours are counted within 1.32 times the cation's usual distance to its three nearest anions, and their means are over the cations. The mean bond length averages each kind of bond's median. The formation energy is from the elements' crystals and molecules, whose runs had their own cutoff and k-meshes, with no correction. The electrons' responses are plain r²SCAN's. The spectrum is of independent electrons on a finer mesh, with the empty bands raised by HSE06's shift. Tauc's line is fitted where α is 30,000 to 200,000 per cm, and no gap is given where it ends well below the cells' lowest transitions. The index is at 633 nm, from ε∞ in a finite field, with that spectrum's dispersion.", "check_against_measurements": {"summary": "Against measurements on dense films and bulk glasses of oxides and oxynitrides, this method's mean error, and its root-mean-square error in a change, were: density 1% low and 5% (45 cases); Young's modulus 18% low and 21% (29 cases); index 1% high and 3% (34 cases); dielectric constant κ 3% low and 37% (76 cases); Tauc gap 13% low and 23% (31 cases, and 1 with no value). Over amorphous materials of all sorts, they were 1% high and 2% for 50 bond lengths, and 1% high and 13% for 53 coordination numbers. No formation energy or thermal conductivity was compared.", "properties": {"density": {"bar": "met", "least_change_taken_as_resolved": "12%"}, "Young's modulus": {"bar": "missed, with an error in a change of 21% (23% among films), against a bar of 11% and 64% for predicting no change", "least_change_taken_as_resolved": "26%"}, "refractive index": {"bar": "missed, with an error in a change of 4.1% among films, against a bar of 3.5% and 19% for predicting no change", "least_change_taken_as_resolved": "7%"}, "dielectric constant κ": {"bar": "missed, with an error in a change of 37% (45% among films), against a bar of 15% and 90% for predicting no change", "least_change_taken_as_resolved": "57%"}, "Tauc gap": {"bar": "missed, with an error in a change of 23%, against a bar of 9% and 39% for predicting no change", "least_change_taken_as_resolved": "26%"}, "mean bond length": {"bar": "missed, with an error in a change of 2.7% among films, against a bar of 2% and 22% for predicting no change", "least_change_taken_as_resolved": "4%"}, "mean coordination number": {"bar": "missed, with an error in a change of 13% (15% among films), against a bar of 10% and 69% for predicting no change", "least_change_taken_as_resolved": "17%"}}}, "atoms_in_the_cell": {"Al": 9, "Hf": 17, "O": 65, "Ta": 7}, "density_g_per_cm3": 7.785, "youngs_modulus_gpa": 136.828, "mean_coordination": 5.848, "mean_bond_length_angstrom": 2.009, "formation_energy_ev_per_atom": -3.434, "bulk_modulus_gpa": 94.822, "shear_modulus_gpa": 54.318, "failures": [], "structure_from_the_learned_potential": {"cubic_cell_side_angstrom": 10.641, "positions_angstrom": {"Al": [[3.052, 5.409, 7.087], [5.6, 6.428, 2.165], [10.175, 5.841, 6.316], [1.815, 1.616, 10.391], [3.154, 5.013, 4.277], [5.304, 3.29, 8.282], [8.496, 3.682, 8.227], [2.28, 10.563, 2.505], [8.297, 9.159, 6.392]], "Hf": [[4.99, 1.419, 0.773], [8.286, 0.797, 2.863], [6.485, 1.255, 5.674], [4.12, 6.337, 9.64], [9.858, 7.947, 8.848], [3.596, 2.054, 4.87], [3.653, 4.15, 1.6], [9.2, 2.688, 0.438], [0.786, 4.65, 9.818], [3.738, 0.879, 8.126], [1.383, 3.026, 7.189], [0.889, 10.549, 5.479], [6.827, 5.969, 7.047], [5.366, 9.703, 3.316], [6.792, 4.061, 3.643], [6.093, 8.807, 8.243], [8.622, 5.946, 0.708]], "O": [[5.137, 1.972, 9.46], [3.125, 6.313, 5.523], [0.819, 8.676, 9.799], [4.057, 0.182, 2.194], [10.308, 6.463, 4.617], [4.298, 4.727, 8.189], [3.127, 3.348, 3.409], [1.452, 0.359, 1.012], [6.365, 9.823, 9.97], [8.84, 4.4, 4.143], [3.191, 0.17, 9.951], [2.908, 3.881, 5.913], [2.537, 5.12, 0.0], [8.681, 9.283, 2.3], [5.592, 7.654, 6.52], [10.629, 7.233, 7.246], [0.588, 2.858, 0.187], [3.266, 7.037, 7.859], [1.577, 4.956, 7.974], [10.225, 6.242, 9.911], [8.354, 7.88, 10.629], [0.084, 1.649, 6.403], [8.41, 4.342, 10.092], [4.89, 5.668, 0.739], [8.42, 2.302, 6.81], [5.425, 3.081, 1.718], [0.112, 4.179, 5.89], [0.244, 3.142, 3.562], [10.009, 4.558, 1.411], [6.577, 5.232, 5.27], [4.344, 9.646, 7.6], [9.839, 0.889, 4.223], [8.08, 2.688, 2.062], [2.47, 2.446, 8.819], [0.52, 0.837, 9.028], [9.097, 0.642, 0.898], [8.965, 9.96, 9.27], [1.798, 5.406, 3.119], [7.052, 10.493, 4.205], [6.623, 0.216, 1.61], [2.102, 0.717, 4.039], [0.369, 9.18, 4.057], [8.33, 8.248, 4.927], [5.46, 2.827, 4.591], [5.842, 8.114, 2.278], [7.186, 5.588, 2.146], [7.771, 2.256, 4.408], [7.035, 10.282, 6.949], [5.953, 6.877, 8.956], [3.686, 8.142, 10.328], [6.768, 4.128, 8.03], [8.745, 5.298, 7.228], [4.77, 0.409, 4.969], [4.651, 5.356, 3.252], [8.389, 1.934, 9.306], [7.968, 7.922, 7.651], [5.018, 2.062, 7.002], [9.819, 6.776, 2.22], [10.322, 3.328, 8.426], [9.786, 10.026, 6.806], [2.083, 9.186, 6.265], [2.209, 8.855, 1.951], [2.492, 1.259, 6.524], [3.178, 2.396, 0.751], [4.113, 8.59, 4.419]], "Ta": [[9.602, 8.13, 3.582], [9.617, 2.722, 4.988], [7.966, 9.755, 0.345], [10.596, 5.013, 3.221], [2.255, 9.254, 0.136], [9.588, 0.947, 8.145], [3.664, 8.15, 6.173]]}}, "structure_relaxed_by_dft": {"cubic_cell_side_angstrom": 10.6, "positions_angstrom": {"Al": [[3.02, 5.394, 7.06], [5.585, 6.415, 2.17], [10.167, 5.821, 6.291], [1.805, 1.594, 10.361], [3.156, 4.983, 4.263], [5.272, 3.28, 8.245], [8.449, 3.67, 8.194], [2.243, 10.46, 2.525], [8.234, 9.134, 6.36]], "Hf": [[4.949, 1.368, 0.755], [8.257, 0.799, 2.867], [6.484, 1.266, 5.676], [4.091, 6.3, 9.611], [9.818, 7.932, 8.801], [3.588, 2.03, 4.856], [3.649, 4.125, 1.592], [9.155, 2.678, 0.44], [0.758, 4.624, 9.794], [3.721, 0.877, 8.096], [1.383, 3.004, 7.171], [0.877, 10.512, 5.467], [6.816, 5.964, 7.011], [5.353, 9.673, 3.327], [6.765, 4.037, 3.599], [6.049, 8.769, 8.244], [8.575, 5.934, 0.68]], "O": [[5.122, 1.953, 9.405], [3.108, 6.29, 5.497], [0.838, 8.637, 9.738], [4.018, 0.142, 2.191], [10.316, 6.447, 4.59], [4.25, 4.698, 8.17], [3.129, 3.327, 3.397], [1.446, 0.328, 1.021], [6.3, 9.833, 9.953], [8.829, 4.408, 4.116], [3.203, 0.185, 9.939], [2.898, 3.866, 5.89], [2.511, 5.104, 10.6], [8.655, 9.265, 2.298], [5.581, 7.649, 6.489], [10.599, 7.231, 7.2], [0.579, 2.828, 0.183], [3.251, 7.014, 7.832], [1.54, 4.944, 7.943], [10.168, 6.235, 9.857], [8.286, 7.856, 10.584], [0.072, 1.653, 6.375], [8.387, 4.327, 10.027], [4.872, 5.653, 0.749], [8.365, 2.288, 6.781], [5.411, 3.045, 1.692], [0.13, 4.165, 5.858], [0.254, 3.12, 3.509], [9.988, 4.556, 1.36], [6.565, 5.202, 5.241], [4.311, 9.604, 7.578], [9.816, 0.884, 4.203], [8.046, 2.707, 2.068], [2.461, 2.442, 8.8], [0.531, 0.822, 8.992], [9.055, 0.653, 0.899], [8.914, 9.929, 9.242], [1.812, 5.385, 3.093], [7.056, 10.451, 4.236], [6.587, 0.227, 1.647], [2.096, 0.707, 4.032], [0.397, 9.16, 4.014], [8.298, 8.19, 4.914], [5.454, 2.791, 4.551], [5.865, 8.097, 2.269], [7.161, 5.564, 2.132], [7.759, 2.261, 4.389], [6.989, 10.251, 6.961], [5.935, 6.826, 8.915], [3.738, 8.136, 10.262], [6.73, 4.124, 7.991], [8.731, 5.278, 7.196], [4.76, 0.388, 4.97], [4.656, 5.324, 3.248], [8.324, 1.923, 9.279], [7.93, 7.897, 7.625], [4.973, 2.071, 6.952], [9.768, 6.756, 2.197], [10.264, 3.276, 8.384], [9.728, 9.994, 6.773], [2.06, 9.152, 6.258], [2.185, 8.756, 1.942], [2.467, 1.247, 6.502], [3.163, 2.378, 0.747], [4.078, 8.548, 4.377]], "Ta": [[9.579, 8.095, 3.576], [9.6, 2.723, 4.947], [7.915, 9.726, 0.359], [10.564, 5.004, 3.18], [2.265, 9.204, 0.137], [9.543, 0.959, 8.116], [3.646, 8.125, 6.152]]}}, "run_times": ["melt and quench on the learned potential PET-MAD-S 1.6 (with VASP's single points, to correct its pressure), 6 runs (97 to 103 atoms): 4,983 to 5,946 s each on 4 vCPUs (AMD EPYC).", "r²SCAN+rVV10 relaxation in VASP, 6 runs (97 to 103 atoms): 362 to 530 s each on 16 vCPUs (AMD EPYC, Intel Xeon).", "r²SCAN response to a field in VASP, 4 runs (97 to 103 atoms): 1,754 to 2,431 s each on 16 vCPUs (AMD EPYC).", "r²SCAN+rVV10 force constants in VASP, 4 runs (97 to 103 atoms): 635 to 1,042 s each on 16 vCPUs (AMD EPYC).", "r²SCAN+rVV10 elastic constants in VASP, 6 runs (97 to 103 atoms): 769 to 1,203 s each on 16 vCPUs (AMD EPYC, Intel Xeon).", "HSE06 levels in VASP, 4 runs (97 to 103 atoms): 186 to 282 s each on 16 vCPUs (AMD EPYC).", "r²SCAN optical spectrum in VASP, 4 runs (97 to 103 atoms): 655 to 924 s each on 16 vCPUs (AMD EPYC)."]}